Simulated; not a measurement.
{"formula": "CaPbMgO4", "space_group": "Imma", "property": "spin–orbit splittings at the band edges", "method": {"name": "r²SCAN with spin–orbit coupling", "program": "dft", "known_error": "In our tests on 11 semiconductors with no atom heavier than tellurium, r²SCAN's split-off energies were typically 5% under the measured ones (in Carrier and Wei, arXiv:cond-mat/0403409), while its gaps are usually too narrow, and its spin splittings have had only one test against measurement (Sakano et al., arXiv:1205.3005)."}, "notes": ["The bands, and so the gap, were made self-consistent with spin–orbit coupling, with no atom moved.", "The crystal has an inversion, which with time reversal keeps every level twofold, so no band's spins are split.", "The remaining notes are on the crystal's structure and ground state.", "The gap in r²SCAN is typically 20 to 30% too narrow, by our tests."], "structure": {"cell": {"a": 6.483, "b": 6.674, "c": 8.992}, "sites": [["Ca", "4e", 0, 0.25, 0.6352], ["Pb", "4a", 0, 0, 0], ["Mg", "4c", 0.25, 0.25, 0.25], ["O", "8h", 0, 0.0354, 0.2351], ["O", "8i", 0.2264, 0.25, 0.0123]], "relaxed_in": "r²SCAN", "starting_structure": "a calculated one from the Alexandria database"}, "values": {"r²SCAN_gap_without_the_coupling_eV": 1.8, "r²SCAN_gap_with_the_coupling_eV": 1.8, "valence_top_at": "Γ", "conduction_bottom_at": "Γ", "valence_spin_splitting_meV": 0, "valence_spin_splitting_coefficient_α_eV_Å": 0, "conduction_spin_splitting_meV": 0, "conduction_spin_splitting_coefficient_α_eV_Å": 0}, "ground_state": {"method": "r²SCAN", "program": "dft", "energy_above_hull_meV_per_atom": 65, "magnetic_order": "none"}, "notes_on_the_results": {"notes": ["Without the coupling, neither edge is a threefold level that lies clear of the other bands, so no split-off energy is given."]}, "run_times": {"this_property": ["r²SCAN+SOC single point with band energies (14 atoms, 48 k-points, with a search for the band edges over many further k-points): 17 s on 16 vCPUs (Intel Xeon)."]}}